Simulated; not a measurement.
{"formula": "GaSe", "space_group": "C2/m", "property": "point defect", "of": {"defect": "Cl on Se's site", "site": ["Se", "4i", 0.0441, 0, 0.3296]}, "method": {"name": "HSE06 supercell at one k-point, with the atoms held where r²SCAN+rVV10 left them after a search in PBEsol, and corrected for its size", "program": "VASP 6.6.1, with our DFT code for the band gap and the permittivities, and pydefect 0.10.1 for the correction"}, "notes": ["Charges from +1 to −3 were calculated, in a supercell of 48 atoms whose images lie 10.0 Å apart. There, at one mean-value k-point, away from Γ, VASP relaxed 23 defect structures with PBEsol, and then, with r²SCAN+rVV10, the best at each charge that the defect held. A relaxation stops, often at its first step in the second functional, once it is predicted to gain under 4 meV more in the first or 8 meV in the second, and that gain is counted. One that runs out of steps may have up to 50 meV left. The size correction (after Kumagai and Oba) uses a static permittivity of 6.2 to 11.2 by axis. Of three sites it is on the one that is lowest at a charge of +1, by 0.06 and 0.14 eV in PBEsol. Its other charges were started only there, and on another site its levels may differ.", "Only the nearest neighbours are listed, so longer bonds may be left out.", "The remaining notes are on the crystal's structure and ground state.", "The gap in r²SCAN+rVV10 is typically 20 to 30% too narrow, by our tests."], "values": {"host_band_gap_eV": 2.15, "stable_charges": [1, -1], "transition_levels": [{"charges": "+1/-1", "above_valence_band_eV": 1.68, "below_conduction_band_eV": 0.48}]}, "structure": {"cell": {"a": 16.601, "b": 3.757, "c": 9.818, "beta": 104.74}, "sites": [["Ga", "4i", 0.0665, 0, 0.0876], ["Ga", "4i", 0.2539, 0, 0.699], ["Ga", "4i", 0.3623, 0, 0.5754], ["Se", "4i", 0.0441, 0, 0.3296], ["Se", "4i", 0.3438, 0, 0.3202], ["Se", "4i", 0.3423, 0, 0.9418]], "relaxed_in": "r²SCAN+rVV10", "starting_structure": "a calculated one from the Alexandria database"}, "ground_state": {"method": "r²SCAN+rVV10", "program": "our DFT code", "energy_above_hull_meV_per_atom": 17, "magnetic_order": "none"}, "notes_on_the_results": {"notes": ["VASP then ran HSE06 on five of the defect's structures and on the perfect cell, with the atoms held. Those are the states that were stable in r²SCAN or might become so, and the hybrid hasn't tested any other charge. The valence-band top is the perfect cell's highest level, moved by r²SCAN's step from its k-point to the true top, and the gap of 2.2 eV is HSE06's by our DFT code.", "As the Fermi level rises through the gap, the defect's charge goes from +1 to −1. (+1/−1) lies 1.68 eV above the valence-band top and 0.48 eV below the conduction-band bottom. It takes more than one electron at once (negative U), and there the charge 0 lies 0.18 eV higher.", "Counting from the valence-band top, the study from r²SCAN+rVV10's energies, in the same gap, has (+1/−1) at 1.52 eV.", "At a charge of +1, it has 3 Ga at 2.54 Å, where Se had 3 Ga at 2.46 to 2.50 Å, and lies 0.3 Å off the site. At a charge of −1, it has 1 Ga at 2.29 Å, where Se had 3 Ga at 2.46 to 2.50 Å (of which 2 Ga are now 2.84 to 3.16 Å away), and lies 1.0 Å off the site.", "The remaining notes are on the crystal's structure and ground state.", "The crystal lies 17 meV per atom above another structure of this formula, a measured one (COD 2105478) in space group P-6m2."], "on_the_method": {"known_error": "Twenty donors' levels were 0.13 eV from measured ones on average, but the eight deeper than 0.1 eV were 0.3 off and the worst 1.2."}}, "run_times": {"this_property": ["Our DFT code, r²SCAN single point, 2 runs (12 atoms): 20 s (36 k-points) and 36 s (144 k-points) on 4 vCPUs (AMD EPYC).", "Our DFT code, r²SCAN single point with band energies (12 atoms, 36 k-points, bands at 61 k-points): 8 s on 16 vCPUs (AMD EPYC).", "Our DFT code, r²SCAN single point with band energies (12 atoms, 36 k-points, bands at 5 k-points): 16 s on 4 vCPUs (AMD EPYC).", "Our DFT code, HSE06 single point with band energies (12 atoms, 36 k-points, bands at 3 k-points): 1.9 min on 16 vCPUs (Intel Xeon).", "Our DFT code, r²SCAN single point with band energies (12 atoms, 60 k-points, bands at 4 k-points): 12 s on 4 vCPUs (Intel Xeon).", "Our DFT code, r²SCAN DFPT Γ-point phonons, permittivity and Born charges with their ground state (12 atoms, 60 k-points, further k-points of its own for the field's response): 95 s on 16 vCPUs (Intel Xeon).", "pydefect, finite-size charge corrections, 28 runs: 2 to 3 s each on 4 vCPUs, summing to 68 s.", "Its runs, timed or not, include those on the perfect crystal, and the semilocal search for the defect's structures."]}}